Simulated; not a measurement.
{"formula": "VFeRhIr", "space_group": "I-4m2", "property": "magnetic ground state among collinear orders", "method": {"name": "r²SCAN", "program": "dft", "known_error": "On metals of V to Ni other than oxides and halides in our tests, it told rightly whether a magnet has a net moment or is an antiferromagnet in 82 of 96, made strong magnets' net moments 14% too large on average, and gave moments to 13 of 22 that have no magnetic order. Its competing phases and elements may have used any of our builds. Put on one zero, their energies agreed within 0.13 meV per atom in nine of ten, but about one magnetic run in fifty ended in another state."}, "notes": ["The moments are spins alone, and a site's is that within a sphere whose radius is about 0.4 of its atom's shortest bond.", "The values with spin–orbit coupling rest on a further run, with no atom moved and the spins started along c. All the others leave it out.", "r²SCAN puts the magnetic metals Cr, Fe and Co too low in energy beside many of their compounds, so one that has been made can seem unstable, most of all where that element is among its competing phases.", "Plain r²SCAN's moments in the antiferromagnetic metals that we tested were about right where the measured ones are large, but 1 to 2 μB too high where those are about 2 μB or less. Plain r²SCAN also gives moments, small or large, to many metals that have no magnetic order."], "caution": "Some of these results are doubtful; see the notes after them.", "structure": {"cell": {"a": 3.886, "c": 7.083}, "sites": [["V", "2a", 0, 0, 0], ["Fe", "2b", 0, 0, 0.5], ["Rh", "2c", 0, 0.5, 0.25], ["Ir", "2d", 0, 0.5, 0.75]], "relaxed_in": "r²SCAN", "starting_structure": "a calculated one from the Alexandria database"}, "values": {"magnetic_order": "antiferromagnetic", "kind_of_order_is_decided_in_this_method": true, "net_moment_μB_per_formula_unit": 0.0, "site_moments_μB": {"V": [0.97, -0.97], "Fe": [3.13, -3.13]}, "with_spin_orbit": {"sizes_of_spin_moments_μB": {"V": 0.98, "Fe": 3.11}}, "without_it_on_the_same_k_points": {"sizes_of_spin_moments_μB": {"V": 0.98, "Fe": 3.12}}, "list_of_orders": [{"order": "the ground state's order (spins opposed in none of the Fe–Fe pairs at 3.89 Å, all at 4.48 Å and 8/9 at 7.09 Å)", "energy_meV_per_magnetic_atom": -16.8}, {"order": "parallel spins on Fe with V opposed", "energy_meV_per_magnetic_atom": 0}, {"order": "spins opposed in all of the Fe–Fe pairs at 3.89 Å, half at 4.48 Å and 5/9 at 7.09 Å", "energy_meV_per_magnetic_atom": 3.6}, {"order": "spins opposed in all of the Fe–Fe pairs at 3.89 Å, half at 4.48 Å and 4/9 at 7.09 Å", "energy_meV_per_magnetic_atom": 15.9}]}, "ground_state": {"method": "r²SCAN", "program": "dft", "energy_above_hull_meV_per_atom": 47}, "notes_on_the_results": {"notes": ["By their coarse meshes of k-points, the list's energies can be several meV off.", "Spins are opposed in all of the Fe–V pairs at 2.75 Å and in none at 3.54 Å. The spins form alternating (100) layers, 1.9 Å apart.", "This is the lowest state found from nine collinear starts. The list's distances and energies, per V or Fe atom, are from rougher runs with fewer k-points, on the structure relaxed from parallel spins. With the full k-points, and relaxed only where that promised a gain, this state lies 14.8 meV per V or Fe atom below the state whose large Fe spins are parallel. Relaxing this order promised next to no gain, so its structure is the one to which the parallel start relaxed. The list leaves out further states, from +40 up."]}}